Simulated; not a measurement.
{"formula": "RbYBeTe3", "space_group": "Cmcm", "property": "Bader charges", "method": {"name": "r²SCAN+rVV10, with Bader's analysis of the density", "program": "our DFT code", "known_error": "In our tests on over 100 crystals, our DFT code's and VASP's mean charges of an element differed by 0.01 e in the median, and by about 0.3 e at most, in perchlorates, where our DFT code's match a calculation with all the electrons."}, "notes": ["A Bader charge is not an oxidation state: in a salt it's usually smaller, and in an alloy it also counts how the atoms share the space.", "Our own script averages the atoms' charges, and gives any maximum of the density on a bond between two like atoms of a non-metal or metalloid to those atoms.", "The values leave out spin–orbit coupling.", "The remaining notes are on the crystal's structure and ground state.", "The gap in r²SCAN+rVV10 is typically 20 to 30% too narrow, by our tests.", "With spin–orbit coupling a gap in r²SCAN+rVV10 is usually too narrow, so it needn't be nearer the real one than the gap without."], "values": {"mean_charges_e": {"Rb": 0.8, "Y": 1.86, "Be": 1.52, "Te": -1.4}, "mean_basin_volumes_Å3": {"Rb": 29.1, "Y": 15.9, "Be": 3.6, "Te": 49.5}}, "structure": {"cell": {"a": 4.282, "b": 15.957, "c": 11.548}, "sites": [["Rb", "4c", 0, 0.2587, 0.25], ["Y", "4a", 0, 0, 0], ["Be", "4c", 0, 0.5402, 0.25], ["Te", "4c", 0, 0.9431, 0.25], ["Te", "8f", 0, 0.3741, 0.5722]], "relaxed_in": "r²SCAN+rVV10", "starting_structure": "a calculated one from the Open Quantum Materials Database"}, "ground_state": {"method": "r²SCAN+rVV10", "program": "our DFT code", "energy_above_hull_meV_per_atom": 40, "magnetic_order": "none"}, "run_times": {"this_property": ["Our DFT code, r²SCAN+rVV10 single point with Bader charges (12 atoms, 120 k-points): 68 s on 4 vCPUs (Intel Xeon)."]}}